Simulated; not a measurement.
{"formula": "CsSbSe2", "space_group": "P2_1/c", "property": "relaxed structure and ground state", "method": {"name": "SCAN", "program": "VASP 6.6.1", "in_general": "The crystal is relaxed with density functional theory in VASP, a plane-wave PAW code, using SCAN, a meta-GGA functional, with spin. DFT starts from a learned potential's guess (PET-MAD or PET-OMat) where that lies near the starting structure, and from the starting structure too where the guess goes far. A few collinear magnetic orders are tried wherever a moment survives, and the relaxation keeps the starting symmetry unless such an order lowers it. All this is at 0 K, for perfectly ordered crystals, without zero-point energy, spin–orbit coupling, a Hubbard U or long-range dispersion forces. VASP gives the energies, forces and stresses, and our own optimiser moves the atoms and the cell, with the stress corrected for the finite cutoff."}, "structure": {"cell": {"a": 7.8, "b": 10.211, "c": 7.494, "beta": 102.14}, "sites": [["Cs", "4e", 0.1597, 0.5642, 0.2862], ["Sb", "4e", 0.4087, 0.1655, 0.362], ["Se", "4e", 0.1819, 0.2488, 0.5434], ["Se", "4e", 0.3201, 0.5735, 0.8016]], "relaxed_in": "SCAN", "starting_structure": "a measured one from the Crystallography Open Database", "before_relaxation": {"space_group": "P2_1/c", "cell": {"a": 15.47, "b": 10.161, "c": 7.422, "beta": 102.07}, "sites": [["Cs", "4e", 0.1638, 0.061, 0.2057], ["Cs", "4e", 0.3268, 0.5705, 0.2808], ["Sb", "4e", 0.0443, 0.6689, 0.1373], ["Sb", "4e", 0.4498, 0.1643, 0.3532], ["Se", "4e", 0.0854, 0.0627, 0.7108], ["Se", "4e", 0.1523, 0.7426, 0.9416], ["Se", "4e", 0.3315, 0.2482, 0.0303], ["Se", "4e", 0.4061, 0.5771, 0.8084]]}}, "values": {"volume_Å3_per_atom": 36.47, "density_g_per_cm3": 4.7, "formation_energy_eV_per_atom": -0.788, "band_gap_eV": 1.4, "least_direct_gap_eV": 1.6, "magnetic_order": "none"}, "measured": ["Measured at an unlisted temperature: a = 15.470 Å, b = 10.161 Å, c = 7.422 Å and β = 77.93° (Doklady Akademii Nauk SSSR 252, 872, 1980; COD 1540205). The relaxed volume is 2.3% larger. The relaxed crystal is more symmetric than the measured one: its cell's shape differs by strains of up to 0.3%, and its atoms are displaced by up to 0.17 Å. The measured crystal has twice as many atoms in its primitive cell."], "notes_on_the_results": {"notes": ["Relaxed CsSbSe₂: space group P2_1/c, 16 atoms in the primitive cell, 36.47 Å³ per atom, 4.70 g/cm³", "The crystal began in space group P2_1/c with 32 atoms in the primitive cell, and ended within 0.03 Å of this higher symmetry.", "Neighbours: Cs has 9 Se at 3.70 to 4.47 Å and 3 Sb (1 at 3.90, 1 at 4.46 and 1 at 4.49 Å). Sb has 4 Se at 2.55 to 3.08 Å [SbSe₄, with angles of 88 to 176°]. Se1 has 2 Sb at 2.59 and 2.80 Å (100° apart) and 4 Cs (1 at 3.70, 1 at 3.72 and 2 at 3.74 Å). Se2 has 2 Sb at 2.55 and 3.08 Å (92° apart) and 5 Cs at 3.80 to 4.47 Å.", "DFT ends in this structure both from the starting structure and from a learned potential's guess.", "Formation energy: −0.788 eV per atom, from bcc Cs (space group Im-3m), rhombohedral Sb (space group R-3m) and trigonal Se (space group P3_121).", "Magnetism: no moments survive from a start with parallel spins.", "Band gap (SCAN): 1.40 eV, indirect, from a point near k = (0.05, 0, 0.38) to the zone-boundary point k = (0.5, 0, 0). The least direct gap is 1.60 eV, at the zone-boundary point k = (0.5, 0, 0). Here k is in the reciprocal axes of the conventional cell."]}, "run_times": {"this_calculation": ["The learned potential PET-MAD, first guess at the structure, which DFT may not use (32 atoms): 12 s on 4 vCPUs (AMD EPYC).", "VASP, SCAN single point, 2 runs (32 atoms, 4 k-points, spin-polarised, light settings): 7.1 to 10 min each on 16 vCPUs (AMD EPYC).", "VASP, SCAN single point (16 atoms, 8 k-points, spin-polarised, light settings): 10 min on 4 vCPUs (Intel Xeon).", "The learned potential PET-OMat, finite-difference Hessian to precondition DFT's relaxation, 6 runs: from 9 s (16 atoms) to 13 s (32 atoms) on 4 vCPUs (AMD EPYC), summing to 66 s.", "VASP, SCAN relaxation, 5 runs: from 15 min (16 atoms, 8 k-points, 4 steps) to 47 min (32 atoms, 4 k-points, 10 steps) on 16 vCPUs (AMD EPYC), summing to 2.4 h.", "VASP, SCAN relaxation (32 atoms, 24 k-points, 4 steps): 23 min on 32 vCPUs (AMD EPYC).", "VASP, SCAN single point with band energies (16 atoms, 16 k-points, bands at 103 k-points): 14 min on 16 vCPUs (AMD EPYC).", "Together these used 60 vCPU-hours."]}}